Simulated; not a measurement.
{"formula": "ErCuW2O8", "space_group": "P-1", "property": "Bader charges", "method": {"name": "r²SCAN, with Bader's analysis of the density", "program": "our DFT code", "known_error": "In our tests on ten compounds of lanthanides with 4f in the core, our DFT code's charge on the lanthanide was 0.03 to 0.08 e higher than VASP's, and no other element's differed by more."}, "notes": ["Sites are numbered by element in the order of the structure's list, and are given only where an element's atoms differ by 0.05 e or more.", "A Bader charge is not an oxidation state: in a salt it's usually smaller, and in an alloy it also counts how the atoms share the space.", "Our own script averages the atoms' charges, and gives any maximum of the density on a bond between two like atoms of a non-metal or metalloid to those atoms.", "The values leave out spin–orbit coupling.", "The remaining notes are on the crystal's structure and ground state.", "Er is calculated as trivalent, with its 4f electrons held in the core, so their moment and levels are left out. Its PAW file is pslibrary's, regenerated with an added f projector that was set by agreement with VASP.", "r²SCAN binds monovalent Cu in oxides too weakly against divalent Cu and the metal, by about 0.1 eV for each Cu atom in our test against measurement. So it makes Cu₂O unstable against CuO and Cu, though the real one is stable.", "r²SCAN puts Cu's and Ag's filled d levels too high, so such a compound's gap is typically 0.8 to 1.5 eV too narrow, and can close.", "The ground state's values with spin–orbit coupling are our DFT code's without it, plus the changes that VASP finds in r²SCAN, since our DFT code can't add it with our PAW files that hold 4f electrons in the core."], "caution": "The crystal's structure or ground state is in some doubt; see the notes after the results.", "structure": {"cell": {"a": 5, "b": 5.997, "c": 5.982, "alpha": 109.71, "beta": 91.67, "gamma": 113.66}, "sites": [["Er", "1a", 0, 0, 0], ["Cu", "1f", 0.5, 0, 0.5], ["W", "2i", 0.2437, 0.4808, 0.6731], ["O", "2i", 0.0054, 0.2538, 0.7901], ["O", "2i", 0.0334, 0.6953, 0.6705], ["O", "2i", 0.4554, 0.2955, 0.525], ["O", "2i", 0.4869, 0.2628, 0.0689]], "relaxed_in": "r²SCAN", "starting_structure": "a calculated one from the Materials Project"}, "values": {"mean_charges_e": {"Er": 2.32, "Cu": 0.83, "W": 3.08, "O": -1.16}, "charges_of_unlike_sites_e": {"O1": -1.11, "O2": -1.26, "O3": -1.18, "O4": -1.11}, "mean_basin_volumes_Å3": {"Er": 12.9, "Cu": 13.5, "W": 9.1, "O": 13.4}}, "ground_state": {"method": "r²SCAN", "program": "our DFT code", "energy_above_hull_meV_per_atom": 23, "magnetic_order_without_4f_moments": "none"}, "notes_on_the_results": {"notes": ["The remaining notes are on the crystal's structure and ground state.", "Another structure of this formula, one from the Materials Project in space group P2/c, lies 9 meV per atom below the crystal."]}, "run_times": {"this_property": ["Our DFT code, r²SCAN single point with Bader charges (12 atoms, 288 k-points): 17 s on 16 vCPUs (AMD EPYC)."]}}